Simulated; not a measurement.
{"formula": "Cs2PuCl6", "space_group": "Fm-3m", "property": "refractive index and optical absorption", "method": {"name": "r²SCAN+rVV10 by independent particles, moved to HSE06's gap, without excitons, local fields, phonons or spin–orbit coupling", "program": "dft", "known_error": "We have no test on magnets, and in our tests on 54 other crystals with direct gaps over 1.2 eV, it missed the refractive index measured below the gap by 3% on average."}, "notes": ["Spin–orbit coupling, which is left out, splits a partly filled f shell, and may change the gap and this spectrum markedly.", "The onsets share the error of HSE06's gap. We have no test on such magnets, and in our tests on four magnetic dioxides of actinides HSE06 missed the measured gap by 0.3 eV on average.", "The remaining notes are on the crystal's structure and ground state.", "A partly filled 5f shell has several states in r²SCAN, and a calculation can end in one that is up to 0.1 eV per atom above the lowest, with another gap and another ranking of the magnetic orders.", "r²SCAN puts the filled 5f levels of plutonium too high and the empty ones too low, so the real gap may be much wider than r²SCAN's, as it was by 1.5 to 2 eV in our tests of three dioxides.", "r²SCAN+rVV10 can choose the wrong magnetic order, or give one to a crystal that really has none."], "caution": "Some of these results are doubtful; see the notes after them.", "values": {"refractive_index_at_long_wavelengths": 1.72, "electronic_permittivity": 2.95, "refractive_index_at_589_nm": 1.75, "abbe_number": 35, "onset_of_direct_absorption_at_1_per_μm_eV": 3.5, "onset_above_band_gap_eV": 0.35, "onset_of_direct_absorption_at_10_per_μm_eV": 4.88, "direct_absorption_at_589_nm_per_μm": 0, "efficiency_of_an_ideal_solar_cell_0.5_μm_thick_by_direct_absorption_percent": 0.7}, "measured": ["Measured on Cs2PuCl6 (P-3m1): refractive index 1.728 (at 589 nm, middle principal value)."], "structure": {"cell": {"a": 10.457}, "sites": [["Cs", "8c", 0.25, 0.25, 0.25], ["Pu", "4a", 0, 0, 0], ["Cl", "24e", 0.2475, 0, 0]], "relaxed_in": "r²SCAN+rVV10", "starting_structure": "a calculated one from the Alexandria database"}, "ground_state": {"method": "r²SCAN+rVV10", "program": "dft", "energy_above_hull_meV_per_atom": 25, "magnetic_order": "antiferromagnetic"}, "notes_on_the_results": {"notes": ["Every transition is moved up by 2.32 eV, which makes the least direct gap 3.20 eV, as in HSE06. The band gap in HSE06 is 3.15 eV, and without phonons nothing is absorbed between the two.", "The transition across r²SCAN+rVV10's least direct gap is forbidden or nearly so: its Kane energy 2|p|²/m is under 0.01 eV. No transition at that point up to 3.0 eV higher has a mean Kane energy of 1 eV.", "Direct absorption that is under 1 per μm, but can still matter in a thick piece, begins at the least direct gap of 3.20 eV.", "Some polarisation reaches 1 per μm at 3.47 eV, but from 4.00 to 4.48 eV none does, and only at 4.59 eV do they all. In between, the strongest absorption falls back to 0.00 per μm, at 4.12 eV.", "Up to 10 eV, the mean ε₂, smoothed by 0.1 eV, has peaks of 0.18 at 3.9 eV, 0.69 at 5.5 eV, 1.9 at 6.4 eV and 1.9 at 7.2 eV.", "Sunlight (AM1.5G) offers 1.2 mA/cm² above the band gap of 3.15 eV, of which a film 500 nm thick on a mirror, with no reflection at its front, absorbs 0.3. With only the radiative loss of a perfect absorber with that gap, a film's efficiency would be 0.7%. That is as uncertain as the absorption near the edge.", "The shift exceeds the gap that it corrects, so the strength of the absorption near the edge is uncertain. Where that absorption is strong, the index is uncertain too, even at long wavelengths. In a magnet one shift for all transitions is crude, and those within an ion's own shell, which colour many such crystals, are missing. Its magnetic order, with its orbitals, has less symmetry than the given structure, and so adds to any difference between polarisations. Domains, or warmth, would average that part out. With Pu, spin–orbit coupling could lower the edge by anything from almost nothing to about 1.2 eV, and no value from this spectrum is corrected for that. If p, d or f levels of Pu form a band edge, spin–orbit coupling mixes them, which can brighten a weak or forbidden transition, though not one that parity forbids, and can shrink the spread between polarisations. r²SCAN+rVV10 misplaces the f levels of Pu, so the transitions from or to them are unreliable.", "The order of its spins splits polarisations that the given structure makes alike, so the spread of the onsets is unsure, and the birefringence may owe something to that order.", "A weaker band lies below the main absorption, and the onset at 1 per μm may be either's.", "The remaining notes are on the crystal's structure and ground state.", "The crystal lies 25 meV per atom above another structure of this formula, a measured one (COD 2310852) in space group P-3m1.", "The ground state's moments on plutonium are the spins alone, without the orbital moments that spin–orbit coupling brings. The real moments on plutonium, and their order, may be quite different, or they may vanish.", "In its magnetic order, a distortion strains the crystal by up to 0.2% and shifts atoms by up to 0.01 Å, which is averaged out in the structure that is given."]}, "run_times": {"this_property": ["HSE06 single point with band energies (18 atoms, 16 k-points, bands at 3 k-points, spin-polarised): 5.6 min on 16 vCPUs (Intel Xeon).", "HSE06 single point with band energies (18 atoms, 16 k-points, bands at 3 k-points, spin-polarised): 3.9 min on 32 vCPUs (Intel Xeon).", "PBEsol+U single point, 2 runs (18 atoms, 4 k-points, spin-polarised): 10 to 12 s each on 4 vCPUs (Intel Xeon).", "PBEsol+U search for the lowest filling of the orbitals (18 atoms, 4 k-points, spin-polarised, light settings): 38 s on 4 vCPUs (Intel Xeon).", "r²SCAN+rVV10 single point with independent-particle optics, 2 runs (18 atoms, 64 k-points, spin-polarised): 26 s (1 k-point for the optics, 54 empty bands) and 18 min (123 empty bands, k·p interpolation between the k-points) on 16 vCPUs (AMD EPYC).", "Together these used 8.5 vCPU-hours."]}}